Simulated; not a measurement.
{"formula": "Y2Cu2O5", "space_group": "Pnma", "property": "band gap", "method": {"name": "HSE06, without phonons or spin–orbit coupling", "program": "dft", "known_error": "In our tests on nine magnetic oxides of copper, HSE06's gap was always wider than the measured one, by 1.4 eV on average."}, "notes": ["Whether the gap is direct is judged in the zone of the magnetic cell, which is twice as large as the crystal's primitive cell and folds its bands.", "The remaining notes are on the crystal's structure and ground state.", "A real form can lie above another if it is made at high pressure or temperature. DFT can also misrank two forms, as r²SCAN puts rutile above anatase, and hcp Co above bcc.", "r²SCAN can choose the wrong magnetic order, or give one to a crystal that really has none."], "structure": {"cell": {"a": 6.199, "b": 11.182, "c": 7.133}, "sites": [["Y", "8d", 0.2483, 0.0223, 0.1201], ["Cu", "4c", 0.4095, 0.25, 0.8811], ["Cu", "4c", 0.4301, 0.25, 0.352], ["O", "4c", 0.2509, 0.25, 0.1175], ["O", "8d", 0.0684, 0.5874, 0.3568], ["O", "8d", 0.0982, 0.588, 0.8882]], "relaxed_in": "r²SCAN", "starting_structure": "a measured one from the Crystallography Open Database"}, "values": {"band_gap_eV": 2.38, "gap_type": "indirect", "least_direct_gap_eV": 2.49, "sizes_of_the_largest_moments_within_atomic_spheres_μB": {"Cu": 0.69, "O": 0.16}}, "ground_state": {"method": "r²SCAN", "program": "dft", "energy_above_hull_meV_per_atom": 47, "band_gap_eV": 0.76, "magnetic_order": "antiferromagnetic"}, "notes_on_the_results": {"notes": ["The remaining notes are on the crystal's structure and ground state.", "Another structure of this formula, a measured one (COD 1539599) in space group Pna2_1, lies 16 meV per atom below the crystal."]}, "run_times": {"this_property": ["HSE06 single point with band energies (72 atoms, 9 k-points, bands at 3 k-points, spin-polarised): 35 min on 32 vCPUs (Intel Xeon)."]}}